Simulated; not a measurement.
{"formula": "RbTl2CuO2", "space_group": "Pnnm", "property": "spin–orbit splittings at the band edges", "method": {"name": "r²SCAN with spin–orbit coupling", "program": "dft", "known_error": "In our tests on 11 semiconductors with no atom heavier than tellurium, r²SCAN's split-off energies were typically 5% under the measured ones (in Carrier and Wei, arXiv:cond-mat/0403409), while its gaps are usually too narrow, and its spin splittings have had only one test against measurement (Sakano et al., arXiv:1205.3005)."}, "notes": ["The bands, and so the gap, were made self-consistent with spin–orbit coupling, with no atom moved.", "The crystal has an inversion, which with time reversal keeps every level twofold, so no band's spins are split.", "Coordinates of k are in the reciprocal axes of the conventional cell.", "The remaining notes are on the crystal's structure and ground state.", "r²SCAN binds monovalent Cu in oxides too weakly against divalent Cu and the metal, by about 0.1 eV for each Cu atom in our test against measurement. So it makes Cu₂O unstable against CuO and Cu, though the real one is stable.", "r²SCAN+rVV10 puts Cu's and Ag's filled d levels too high, so such a compound's gap is typically 0.8 to 1.5 eV too narrow, and can close."], "values": {"r²SCAN_gap_without_the_coupling_eV": 0.5, "r²SCAN_gap_with_the_coupling_eV": 0.47, "valence_top_at": "near k = (0, 0, 0.19)", "conduction_bottom_at": "Γ", "valence_spin_splitting_meV": 0, "valence_spin_splitting_coefficient_α_eV_Å": 0, "conduction_spin_splitting_meV": 0, "conduction_spin_splitting_coefficient_α_eV_Å": 0}, "structure": {"cell": {"a": 6.607, "b": 12.049, "c": 3.503}, "sites": [["Rb", "2a", 0, 0, 0], ["Tl", "4g", 0.3732, 0.2173, 0], ["Cu", "2c", 0, 0.5, 0], ["O", "4g", 0.2094, 0.5943, 0]], "relaxed_in": "r²SCAN+rVV10", "starting_structure": "a calculated one from the Alexandria database"}, "ground_state": {"method": "r²SCAN+rVV10", "program": "dft", "energy_above_hull_meV_per_atom": 40, "magnetic_order": "none"}, "notes_on_the_results": {"notes": ["Without the coupling, neither edge is a threefold level that lies clear of the other bands, so no split-off energy is given."]}, "run_times": {"this_property": ["r²SCAN single point, 2 runs (12 atoms): 4 s (36 k-points) and 10 s (162 k-points) on 4 vCPUs (AMD EPYC).", "r²SCAN single point with band energies (12 atoms, 84 k-points, bands at 115 k-points): 12 s on 16 vCPUs (Intel Xeon).", "r²SCAN single point with band energies (12 atoms, 84 k-points, bands at 11 k-points): 18 s on 4 vCPUs (Intel Xeon).", "r²SCAN+SOC single point with band energies (12 atoms, 60 k-points, with a search for the band edges over many further k-points): 17 s on 16 vCPUs (Intel Xeon).", "Together these used 9.9 vCPU-minutes."]}}